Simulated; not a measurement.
{"series": "cyclo[CH(SiCl)CHCHCHCH]*, on the clean faces of conductors", "what_changes": "the face", "about": "These values are gathered from the members' own records, and the series may have further members that aren't given here. A pair of members is compared in the methods that have both. The methods disagree on it if two put it in opposite orders, each by more than any stated margin, and it's otherwise too close to tell if one is within that margin. Signs are counted likewise. A percentage is null where the mean size is within the margin. Agreement between methods doesn't show that they're right.", "quantities": [{"quantity": "the energy of HCl(g) + SiH4(g) + 5 CH4(g) → cyclo[CH(SiCl)CHCHCHCH]* + 10 H2(g), in eV", "methods_and_checks": ["Plane-wave PAW DFT. rev-vdW-DF2 made the structures and vibrations, from starts that learned potentials proposed, and r²SCAN+rVV10, optB88-vdW and RPBE are single points on those structures. optB88-vdW is close kin to rev-vdW-DF2, so their agreement shows little, and RPBE has no dispersion, so it binds large fragments too weakly. A star marks what is adsorbed. Each fragment is alone in its cell on a clean face, where a film that grows is crowded and rough. Energies are electronic, with no zero-point energy unless they say so. Against 9 binding energies of H, O and small molecules on Ru, Rh and Ir, derived from measurements, the mean absolute error was 0.33 eV (29% of the mean size) in rev-vdW-DF2, 0.49 (43%) in r²SCAN+rVV10, 0.33 (29%) in optB88-vdW and 0.29 (25%) in RPBE. In rev-vdW-DF2, all of them were too strong. RPBE's error is mostly that of NH₃ and two alkanes, which it binds too weakly or not at all. In rev-vdW-DF2, 7 differences between them of over 0.2 eV (0.61 on average) were 25% off, and 100% had the right sign. So rev-vdW-DF2 missed our pass mark (0.2 eV and 25%, with differences under 50% off and 85% right in sign). Trends between faces are barely tested. No measured case had a halogen, a precursor or a large ligand, or was on Mo or a compound."], "members": [{"member": "C49-TiSi₂(021)", "rev-vdW-DF2": 3.78, "r²SCAN+rVV10": 4.33, "optB88-vdW": 3.82, "RPBE": 5.8}, {"member": "C54-TiSi₂(111)", "note": "In DFT 1 of its 5 starts didn't stay whole, and the lowest of those became cyclo[CH(Si)CHCHCHCH]* + Cl*, so this minimum may be a high and short-lived one, whose energy is no guide to how strongly the face binds it.", "rev-vdW-DF2": 4.34, "r²SCAN+rVV10": 5.17, "optB88-vdW": 4.31, "RPBE": 6.16}, {"member": "C54-TiSi₂(131)", "note": "In DFT 1 of its 3 starts didn't stay whole, and the lowest of those became cyclo[CH(Si)CHCHCHCH]* + Cl*, so this minimum may be a high and short-lived one, whose energy is no guide to how strongly the face binds it.", "rev-vdW-DF2": 2.96, "r²SCAN+rVV10": 3.73, "optB88-vdW": 3.08, "RPBE": 5.42}, {"member": "CoSi(100)", "rev-vdW-DF2": 3.01, "r²SCAN+rVV10": 3.57, "optB88-vdW": 3.15, "RPBE": 5.34}, {"member": "CoSi₂(110)", "rev-vdW-DF2": 3.48, "r²SCAN+rVV10": 3.95, "optB88-vdW": 3.57, "RPBE": 5.69}, {"member": "CoSi₂(111)", "rev-vdW-DF2": 3.92, "r²SCAN+rVV10": 4.43, "optB88-vdW": 3.95, "RPBE": 6.01}, {"member": "CsCl-type RuSi(110)", "rev-vdW-DF2": 3.07, "r²SCAN+rVV10": 3.75, "optB88-vdW": 3.27, "RPBE": 5.43}, {"member": "HfSi(210)", "rev-vdW-DF2": 3.32, "r²SCAN+rVV10": 4.06, "optB88-vdW": 3.29, "RPBE": 5.4}, {"member": "IrSi(011)", "rev-vdW-DF2": 2.6, "r²SCAN+rVV10": 2.93, "optB88-vdW": 2.86, "RPBE": 5.06}, {"member": "MnP-type RhSi(011)", "rev-vdW-DF2": 2.91, "r²SCAN+rVV10": 3.49, "optB88-vdW": 2.98, "RPBE": 5.29}, {"member": "Mo₃Si(110)", "rev-vdW-DF2": 3.52, "r²SCAN+rVV10": 4.26, "optB88-vdW": 3.64, "RPBE": 5.75}, {"member": "Mo₅Si₃(110)", "rev-vdW-DF2": 3.36, "r²SCAN+rVV10": 4.01, "optB88-vdW": 3.37, "RPBE": 5.32}, {"member": "NbSi₂(10-12)", "rev-vdW-DF2": 3.7, "r²SCAN+rVV10": 4.48, "optB88-vdW": 3.82, "RPBE": 5.91}, {"member": "NiSi(010)", "rev-vdW-DF2": 2.63, "r²SCAN+rVV10": 2.97, "optB88-vdW": 2.71, "RPBE": 4.85}, {"member": "NiSi(111)", "rev-vdW-DF2": 3.2, "r²SCAN+rVV10": 3.68, "optB88-vdW": 3.33, "RPBE": 5.42}, {"member": "NiSi₂(111)", "rev-vdW-DF2": 3.98, "r²SCAN+rVV10": 4.6, "optB88-vdW": 3.94, "RPBE": 5.93}, {"member": "PtSi(011)", "rev-vdW-DF2": 3.17, "r²SCAN+rVV10": 3.63, "optB88-vdW": 3.16, "RPBE": 5.23}, {"member": "ScSi(010)", "note": "In DFT 2 of its 4 starts didn't stay whole, and the lowest of those became (Cp)* + Cl* + Si*, so this minimum may be a high and short-lived one, whose energy is no guide to how strongly the face binds it.", "rev-vdW-DF2": 4.06, "r²SCAN+rVV10": 4.87, "optB88-vdW": 3.97, "RPBE": 5.84}, {"member": "TaSi₂(10-12)", "rev-vdW-DF2": 3.66, "r²SCAN+rVV10": 4.34, "optB88-vdW": 3.77, "RPBE": 5.88}, {"member": "TiSi(210)", "rev-vdW-DF2": 3.62, "r²SCAN+rVV10": 4.43, "optB88-vdW": 3.59, "RPBE": 5.74}, {"member": "Ti₅Si₃(0001)", "note": "It has no spin in r²SCAN+rVV10, which would make the slab a stronger magnet. Its energy includes rev-vdW-DF2's change with spin less the clean slab's, of -0.04 eV. It had the program's warning on its electronic state: changed order, unconfirmed state. In DFT 3 of its 5 starts didn't stay whole, and the lowest of those became (Cp)* + Cl* + Si*, so this minimum may be a high and short-lived one, whose energy is no guide to how strongly the face binds it.", "rev-vdW-DF2": 2.86, "r²SCAN+rVV10": 3.57, "optB88-vdW": 3.09, "RPBE": 5.45}, {"member": "ZrSi₂(021)", "rev-vdW-DF2": 3.89, "r²SCAN+rVV10": 4.51, "optB88-vdW": 3.95, "RPBE": 5.94}, {"member": "hexagonal MoSi₂(10-11)", "rev-vdW-DF2": 3.29, "r²SCAN+rVV10": 3.88, "optB88-vdW": 3.33, "RPBE": 5.34}, {"member": "tetragonal MoSi₂(110)", "rev-vdW-DF2": 2.99, "r²SCAN+rVV10": 3.72, "optB88-vdW": 3.13, "RPBE": 5.39}, {"member": "tetragonal MoSi₂(112)", "note": "It moves an atom of the slab by 0.77 Å, so it doesn't simply lie on the face as that was cut.", "rev-vdW-DF2": 3.44, "r²SCAN+rVV10": 4.17, "optB88-vdW": 3.46, "RPBE": 5.63}, {"member": "δ-Ni₂Si(100)", "note": "In DFT 1 of its 5 starts didn't stay whole, and the lowest of those became cyclo[CH(Si)CHCHCHCH]* + Cl*, so this minimum may be a high and short-lived one, whose energy is no guide to how strongly the face binds it.", "rev-vdW-DF2": 2.55, "r²SCAN+rVV10": 3.02, "optB88-vdW": 2.75, "RPBE": 4.78}], "agreement": {"margin": 0.05, "all methods but RPBE": {"on_each_member's_sign": {"agree": 26, "disagree": 0}, "on_each_pair's_order": {"agree": 276, "disagree": 12, "too_close_to_tell": 37}}, "all methods": {"on_each_member's_sign": {"agree": 26, "disagree": 0}, "on_each_pair's_order": {"agree": 250, "disagree": 34, "too_close_to_tell": 41}}, "r²SCAN+rVV10 against rev-vdW-DF2": {"on_each_member's_sign": {"agree": 26, "disagree": 0}, "on_each_pair's_order": {"agree": 291, "disagree": 8, "too_close_to_tell": 26}, "mean_difference": 0.625, "mean_absolute_difference_as_percent_of_the_mean_size": 18.6, "mean_absolute_difference_in_changes_between_members_as_percent_of_their_mean_size": 29.6}, "optB88-vdW against rev-vdW-DF2": {"on_each_member's_sign": {"agree": 26, "disagree": 0}, "on_each_pair's_order": {"agree": 290, "disagree": 1, "too_close_to_tell": 34}, "mean_difference": 0.0762, "mean_absolute_difference_as_percent_of_the_mean_size": 2.8, "mean_absolute_difference_in_changes_between_members_as_percent_of_their_mean_size": 18.6}, "RPBE against rev-vdW-DF2": {"on_each_member's_sign": {"agree": 26, "disagree": 0}, "on_each_pair's_order": {"agree": 257, "disagree": 24, "too_close_to_tell": 44}, "mean_difference": 2.18, "mean_absolute_difference_as_percent_of_the_mean_size": 64.9, "mean_absolute_difference_in_changes_between_members_as_percent_of_their_mean_size": 40.3}}}]}